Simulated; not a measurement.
{"property": "capture of carriers at a defect's level", "host": "rutile TiO₂", "formula": "TiO2", "space_group": "P4_2/mnm", "defect": "Fe on a site of Ti", "symbol": "Fe_Ti", "level": "(0/-1)", "series": ["Capture at the levels of Fe_Ti in rutile TiO₂", "Capture at the (0/-1) level of Fe_Ti in rutile TiO₂, alone and with a neighbouring defect", "Capture at the (0/-1) level of defects on a site of Ti in rutile TiO₂", "Capture at the (0/-1) level of Fe on a cation's site, in several hosts"], "method": "Every value is calculated by DFT, and not measured, in our plane-wave PAW DFT code. Each is under its method's name: the screened hybrid HSE06; DD-r²SCAN, which is r²SCAN with a share of 1/ε∞ = 0.143 of unscreened exact exchange; the middle-range hybrid HISS; or plain r²SCAN, whose gap is too narrow. The cell has 144 sites, on r²SCAN's lattice, with one mean-value k-point and smooth cutoffs centred on 510 eV (HSE06 and HISS) and 540 eV (DD-r²SCAN and r²SCAN). Each charge's start came from a search of many sites, shapes and spins in r²SCAN and HSE06. HSE06 relaxed those starts. To find two states that a downhill path joins, one charge's structure is then given the other charge and relaxed. Each method relaxed both states at those spins, and followed each along the line through the minima, with closed shells kept unpolarised. Lower electronic states were searched for at both minima's structures, and not at the other points. The points take a looser SCF tolerance than the default, which moved a test's energy by under 0.2 meV. Where the carrier leaves its orbital on the defect, the difference of the two curves is extended as a straight line. Levels have Kumagai and Oba's correction (Phys. Rev. B 89, 195205), and count from that method's own band edges. The ions beyond the cell are added, as a second vibration that a point charge displaces, to the relaxation energies, Huang–Rhys factors, light, barriers and cross-sections. Cross-sections follow Alkauskas, Yan and Van de Walle (Phys. Rev. B 90, 075202), on each method's anharmonic curves. All take HSE06's electron–phonon coupling with the bands within 26 meV of the edge, uncorrected for the cell's charge, and a point charge's Sommerfeld factor at HSE06's harmonic mean mass. That analysis is by our own code. There is no spin–orbit coupling, dispersion term, vibrational entropy or narrowing of the gap by vibrations.", "lab_check": {"result": "This kind missed most of the marks that were set before it was compared with measurements. Only its levels passed. The figures are HSE06's, mostly for Si, Ge and GaN, and no gate oxide or silicon nitride was checked.", "levels": "Passed in HSE06 and DD-r²SCAN, and missed in the other two. 55 of 57 were found, and missed by 0.13 eV on average (10% of the gap), and by up to 0.67. DD-r²SCAN's missed by 0.13, HISS's by 0.18 and r²SCAN's by 0.28. Differences within a host missed by 0.14 eV, which is 90% of their mean size, though those over 0.2 eV had the right sign in 93% of pairs. The only three in oxides (Ga₂O₃ and ZnO) were all about 0.4 eV too shallow (34 to 71% of their depth). HSE06's gaps of GaN and AlN are 8% too narrow, and the other hybrids' 5 to 16% too wide. Oxides' gaps may be further off.", "relaxation_energies": "Missed. 20 were too large by 0.17 eV on average (53% of the measured mean), as an offset and not a factor, and the other hybrids' were larger still. In GaN about 0.07 eV of that comes from how the measured ones are defined. Changes within a host were good to 28%, and those over 0.1 eV had the right sign in 96% of pairs. Ten phonon energies were 37% too low, largely as they leave out the ions beyond the cell.", "light": "Missed. All 16 energies were too low, by 0.45 eV on average (17%; DD-r²SCAN's missed by 12% and HISS's by 11%) and by up to 1.3 in ZnO, though changes over 0.2 eV within a host all had the right sign. Ten widths in GaN were within 11% on average, but their order was unreliable.", "cross_sections": "Missed badly. 30 of 44 got a value. The 16 that release under three times their relaxation energy were off by a median factor of 10, and by up to 10⁵. The other 14 were off by a median factor of about 6,000, and by up to 10¹⁰ or more, nearly all too low, as were all 7 at attractive centres.", "barriers": "Missed. The cross-sections' own had a value for only 11, which missed by 0.02 eV on average, or as much as their size. Of the 16 classical barriers on the curves, 8 were under 0.1 eV, and the rest were 0.12 to 2.3 eV. So a high barrier or a small cross-section here doesn't show that the real capture is slow."}, "known_error": "A random sample, of 69 levels of 25 defects, was repeated in HSE06 in a cell about twice as large, at one k-point. In gaps over 2 eV the levels moved by 0.3% of the gap on average, the relaxation energies by 1.5% of their mean and the barriers by 5% of theirs. In narrower gaps those were 1.3%, 7% and 27%, the last mostly in a few cases. Cross-sections typically moved under twofold, but at worst by over 10⁵ (in Ge). By the later, fuller set of those repeats, about one in nine distances between the minima, and one in seven Huang–Rhys factors, moved by 10% or more. Searching 26 crossings in all coordinates changed their barriers by about 20% of their mean, and lowered 5 by over 0.1 eV. In a small cell, VASP's HSE06 repeated 172 sums of the two relaxation energies to 0.3% of their mean in the wider gaps, and to 0.5% in the narrower. In one more it ended in another electronic state, and was 55% higher. A barrier that rests on an extended curve is rough. Searching 47 defects again, with three times the random moves, found a state that was over 0.1 eV lower at 5 of their 154 stable charges (3%), all in oxides.", "definitions": "Q is the mass-weighted distance along the straight line from the higher charge's minimum (x = 0) to the lower's (x = 1). A charge's relaxation energy is its energy at the other's structure above its own minimum. Its phonon energy is from the cell's curvature along Q about that minimum, and its Huang–Rhys factor counts the phonons in its relaxation. A barrier on the curves is the least classical energy at which the two states meet, with the carrier at its band's edge. Tunnelling or a crossing off the line can make a real activation energy far lower, and a repulsive centre's field adds to it. Marcus's is (released − λ)²/4λ, for the mean relaxation energy λ, where the two are within twofold. A capture is inverted if it releases more than the final charge's relaxation energy. Light's energies are vertical ones, between the level and that band's edge. They're given where they lie in the gap and both charges keep the carrier on the defect, and don't show that it glows. A width is at half height, for a Gaussian. It takes one vibration along the line for all those in the cell, and so is narrower than they would give wherever soft and stiff ones both take part. A cross-section is for direct capture by many phonons alone, into one final structure, and is the coefficient over √(3kT/m), with the density-of-states mass. It leaves out capture through excited or hydrogen-like states, other vibrations, Auger capture and light, so a real one can be far larger. The carrier is taken to be in its band, though many oxides trap holes by themselves. A host's atom between the sites, with an empty site beside it, has sometimes just swung aside by about 1 Å, with its bonds whole. A small v is a vacancy.", "notes_with_values_in_HSE06_unless_they_name_another_method": ["This host has a very soft polar vibration, so its values depend more than most on the cell and the lattice.", "In this host HSE06 traps a hole with no defect, about 0.23 eV from its band's edge, and an electron about 0.21 eV from its own. So a defect binds one only by as much as its level is deeper than that.", "Some of these results are doubtful; see the notes after them."], "band_gap_eV": {"HSE06": 3.42, "DD-r²SCAN": 3.47, "HISS": 4.16, "r²SCAN": 2.22}, "level_above_valence_band_eV": {"HSE06": 0.62, "DD-r²SCAN": 0.71, "HISS": 0.71, "r²SCAN": 0.59}, "distance_between_the_minima_u½Å": {"HSE06": 2.69, "DD-r²SCAN": 2.37, "HISS": 2.41, "r²SCAN": 1.95}, "longest_move_of_an_atom_Å": {"HSE06": 0.14, "DD-r²SCAN": 0.14, "HISS": 0.14, "r²SCAN": 0.13}, "part_of_each_relaxation_energy_from_ions_beyond_the_cell_eV": 0.26, "states": [{"charge": 0, "net_spin_μB": 4, "structure_in_HSE06": "One Fe lies on a 6-fold site of Ti, with 6 O at 1.86 to 2.06 Å.", "relaxation_is_a_rough_one_from_an_extended_curve_in": "HSE06 and DD-r²SCAN", "relaxation_energy_eV": {"HSE06": 1.08, "DD-r²SCAN": 1.03, "HISS": 1.13, "r²SCAN": 0.89}, "phonon_energy_meV": {"HSE06": 33, "DD-r²SCAN": 37, "HISS": 39, "r²SCAN": 43}, "Huang_Rhys_factor": {"HSE06": 28.0, "DD-r²SCAN": 24.0, "HISS": 25.0, "r²SCAN": 18.0}}, {"charge": -1, "net_spin_μB": 5, "structure_in_HSE06": "One Fe lies on a 6-fold site of Ti, with 6 O at 2.00 to 2.02 Å.", "relaxation_energy_eV": {"HSE06": 1.34, "DD-r²SCAN": 1.28, "HISS": 1.44, "r²SCAN": 1.14}, "phonon_energy_meV": {"HSE06": 36, "DD-r²SCAN": 39, "HISS": 41, "r²SCAN": 44}, "Huang_Rhys_factor": {"HSE06": 32.0, "DD-r²SCAN": 29.0, "HISS": 31.0, "r²SCAN": 23.0}}], "electron_capture": {"reaction": "Fe_Ti(0) + e⁻ → Fe_Ti(-1)", "centre": "neutral", "energy_released_eV": {"HSE06": 2.8, "DD-r²SCAN": 2.76, "HISS": 3.44, "r²SCAN": 1.63}, "barrier_rests_on_an_extended_curve_in": "DD-r²SCAN and r²SCAN", "barrier_on_the_curves_eV": {"r²SCAN": 0.05}, "Marcus's_barrier_eV": {"HSE06": 0.52, "DD-r²SCAN": 0.56, "HISS": 0.91, "r²SCAN": 0.09}, "emitted_light_eV": {"HSE06": 1.45, "DD-r²SCAN": 1.48, "HISS": 2.0, "r²SCAN": 0.49}, "its_width_at_0_K_eV": {"HSE06": 0.6, "DD-r²SCAN": 0.61, "HISS": 0.66}, "direct_multiphonon_cross_section_at_300_K_cm²": {"HSE06": 4.6e-21, "DD-r²SCAN": 3e-21, "HISS": 3.4e-23, "r²SCAN": 1.5e-18}, "its_range_among_the_hybrids_in_decades": 2.1, "in_HSE06": {"coupling_eV_per_u½Å": 0.005, "coupling_taken_at": "Fe_Ti(0)", "Sommerfeld_factor_at_300_K": 1.0, "coefficient_at_300_K_cm³_per_s": 5.7e-14, "cross_section_cm²": {"150 K": 7.6e-22, "450 K": 2.3e-20}, "its_activation_energy_near_300_K_eV": 0.09}}, "hole_capture": {"reaction": "Fe_Ti(-1) + h⁺ → Fe_Ti(0)", "centre": "attractive", "energy_released_eV": {"HSE06": 0.62, "DD-r²SCAN": 0.71, "HISS": 0.71, "r²SCAN": 0.59}, "barrier_rests_on_an_extended_curve_in": "HSE06, DD-r²SCAN and r²SCAN", "barrier_on_the_curves_eV": {"HSE06": 0.06, "DD-r²SCAN": 0.03, "HISS": 0.05, "r²SCAN": 0.04}, "Marcus's_barrier_eV": {"HSE06": 0.07, "DD-r²SCAN": 0.04, "HISS": 0.06, "r²SCAN": 0.05}, "absorbed_light_that_frees_the_carrier_eV": {"HSE06": 1.96, "DD-r²SCAN": 1.99, "HISS": 2.15, "r²SCAN": 1.73}, "doubts_on_the_cross_section": "The coupling along the line is very weak, as it is where symmetry forbids it, so other vibrations, or a band just past the edge, may carry the capture. An attractive centre often captures much faster through its hydrogen-like states.", "direct_multiphonon_cross_section_at_300_K_cm²": {"HSE06": 8.8e-18, "DD-r²SCAN": 1.9e-17, "HISS": 9.7e-18, "r²SCAN": 8e-18}, "its_range_among_the_hybrids_in_decades": 0.3, "in_HSE06": {"coupling_eV_per_u½Å": 0.0015, "coupling_taken_at": "Fe_Ti(0)", "Sommerfeld_factor_at_300_K": 1.3, "coefficient_at_300_K_cm³_per_s": 6.3e-11, "cross_section_cm²": {"150 K": 9.1e-18, "450 K": 8.9e-18}, "its_activation_energy_near_300_K_eV": 0.0}}, "agreement_between_methods": {"the_level_lies": {"in the gap's lower half": "HSE06, DD-r²SCAN, HISS and r²SCAN"}, "the_lower_barrier_on_the_curves_is": {"the hole's": "HSE06, DD-r²SCAN and HISS", "neither, within 0.05 eV or both too high": "r²SCAN"}, "the_electron's_capture_is": {"inverted": "HSE06, DD-r²SCAN, HISS and r²SCAN"}, "the_hole's_capture_is": {"not inverted": "HSE06, DD-r²SCAN, HISS and r²SCAN"}, "range_of_λ_among_the_hybrids_as_percent_of_its_mean": 11}, "atoms_in_HSE06": {"orbital_that_takes_the_carrier": "By Löwdin's projections at x = 0.5 and one k-point, which can make like atoms differ, it has 27% on Fe1 (mostly d), 15% on O1 (mostly p), 15% on O3 (mostly p), 15% on O4 (mostly p) and 15% on O2 (mostly p), and 2% on the half of the atoms that is furthest from the defect.", "bonds_and_near_distances_that_change_most_Å_from_0_to_-1": ["Ti2–O4 2.067 → 1.874", "Ti1–O3 2.058 → 1.869", "Ti3–O1 2.083 → 1.911", "Ti4–O2 2.086 → 1.936", "Ti2–O8 1.936 → 2.083", "Ti1–O7 1.945 → 2.090"], "columns": "atom | place at x = 0, in Å from the defect's middle | move to x = 1, in Å | moments at x = 0 and 1, in μB | Bader charges likewise", "nearest_atoms": ["Fe1 | 0.00 0.00 0.00 | 0.00 0.00 0.00 | 3.50 4.21 | 2.05 2.00", "O1 | -0.86 0.87 -1.41 | -0.05 0.05 -0.12 | 0.05 0.11 | -1.14 -1.22", "O2 | 0.87 -0.86 1.41 | 0.05 -0.05 0.12 | 0.05 0.11 | -1.14 -1.22", "O3 | -0.87 0.87 1.41 | -0.04 0.04 0.12 | 0.05 0.11 | -1.14 -1.22", "O4 | 0.87 -0.87 -1.41 | 0.04 -0.05 -0.12 | 0.05 0.11 | -1.14 -1.22", "O5 | -1.45 -1.45 0.00 | 0.03 0.03 0.00 | 0.08 0.08 | -1.18 -1.21", "O6 | 1.46 1.46 0.00 | -0.03 -0.03 0.00 | 0.08 0.08 | -1.18 -1.21", "Ti1 | -2.29 2.36 1.46 | 0.08 -0.10 0.02 | 0.00 0.02 | 2.45 2.44", "Ti2 | 2.34 -2.33 -1.45 | -0.09 0.10 -0.02 | 0.00 0.02 | 2.45 2.45", "Ti3 | -2.32 2.35 -1.47 | 0.07 -0.07 0.01 | 0.00 0.01 | 2.45 2.45", "Ti4 | 2.37 -2.31 1.47 | -0.05 0.06 0.00 | 0.00 0.01 | 2.45 2.45", "O7 | -3.70 3.70 1.47 | -0.01 0.01 0.01 | 0.00 0.00 | -1.23 -1.22", "O8 | 3.70 -3.70 -1.47 | 0.01 -0.01 -0.01 | 0.00 0.00 | -1.23 -1.22"]}, "curves_in_HSE06": {"columns": "x | Q in u½Å | the cell's energy in eV above its own minimum, of Fe_Ti(0) | of Fe_Ti(-1). Brackets mark a point that the curve leaves out, as one charge's electrons are changing their state there or before it, and a dash one that wasn't obtained.", "points": ["-1.38 | -3.71 | 2.642 | –", "-1.07 | -2.87 | 1.437 | (4.237)", "-0.74 | -2.00 | 0.635 | 3.441", "-0.40 | -1.07 | 0.166 | 2.153", "0.00 | 0.00 | 0.000 | 1.083", "0.25 | 0.67 | 0.057 | 0.609", "0.50 | 1.35 | 0.216 | 0.273", "0.75 | 2.02 | 0.466 | 0.070", "1.00 | 2.69 | (0.665) | 0.000", "1.36 | 3.65 | (0.811) | 0.153", "1.70 | 4.57 | (1.272) | 0.624", "2.02 | 5.45 | (2.064) | 1.430", "2.34 | 6.30 | (3.256) | 2.635"]}, "host_crystal": {"primitive_cell_Å": ["0.0000 0.0000 2.9532", "4.5962 0.0000 0.0000", "0.0000 4.5962 0.0000"], "supercell_matrix": [[3, 0, 2], [-3, 2, 0], [-3, 0, 2]], "nearest_image_Å": 12.8, "means_over_directions_in_r²SCAN": {"optical_permittivity": 7.0, "static_permittivity": 562.0, "mean_longitudinal_optical_phonon_meV": 95}, "masses_of_one_band_and_valley_in_HSE06": {"electron": {"density_of_states": 0.89, "harmonic_mean": 0.84}, "hole": {"density_of_states": 2.6, "harmonic_mean": 2.6}}}, "notes_on_the_results": {"notes_with_values_in_HSE06_unless_they_name_another_method": ["At the other charge's structure Fe_Ti(0) has a lower electronic state than the one whose values are given: by 0.12 eV in HISS (net spin 6 μB).", "When the lowest Fe_Ti(-1) was given a hole, a carrier stayed spread over the cell as it relaxed.", "In r²SCAN the curves leave out one or more points at or between the minima, from where the energy or slope breaks from their trend, so barriers beyond that are less sure."]}, "run_times": ["HSE06 relaxation and search for lower electronic states in our DFT code, 4 runs (144 atoms): 37 to 46 s each on one H100.", "HSE06 in our DFT code: both charges' relaxations, the points of both curves, and the searches for lower electronic states (144 atoms): 222 s on one H100.", "HSE06 relaxation of the perfect supercell, and band edges in the primitive cell, in our DFT code (144 atoms): 18 s on one H200.", "HSE06 electron–phonon couplings with the band edges in our DFT code (144 atoms): 82 s on one H100.", "DD-r²SCAN in our DFT code: both charges' relaxations, the points of both curves, and the searches for lower electronic states (144 atoms): 339 s on one H100.", "DD-r²SCAN relaxation of the perfect supercell, and band edges in the primitive cell, in our DFT code (144 atoms): 30 s on one H200.", "HISS in our DFT code: both charges' relaxations, the points of both curves, and the searches for lower electronic states (144 atoms): 286 s on one H100.", "HISS relaxation of the perfect supercell, and band edges in the primitive cell, in our DFT code (144 atoms): 29 s on one H100.", "r²SCAN in our DFT code: both charges' relaxations, the points of both curves, and the searches for lower electronic states (144 atoms): 1,490 s on 32 vCPUs (AMD EPYC 9755).", "r²SCAN relaxation of the perfect supercell, and band edges in the primitive cell, in our DFT code (144 atoms): 14 s on 32 vCPUs (AMD EPYC)."]}